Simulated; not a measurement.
{"formula": "SrNi9P5", "space_group": "P6_3/mmc", "property": "optical response and colour of a metal", "method": {"name": "r²SCAN", "program": "dft", "known_error": "In our tests on 21 metals, its reflectance near 633 nm missed the measured one by 4 percentage points in the median, but by 19 to 28 in copper, TiN and AuAl₂, and in an earlier test by 38 in VN."}, "notes": ["The spectrum is that of independent particles, without local fields or spin–orbit coupling. The free electrons' damping isn't calculated, but taken as 0.1 eV. The transitions between bands are smeared by 0.1 eV, and their lifetimes, which would smooth peaks and dips, are left out.", "A reflectance is a flat surface's at normal incidence, and the colour is that of its mirror reflection in daylight. They and ε are means over polarisations. The film is free-standing and has that mean ε, and the sunlight is AM1.5G. The sphere is far smaller than the wavelength, and a value for a range is a mean over photon energy.", "The lowest plasmon is taken as the first energy at which ε₁ rises through zero with an ε₂ under 2, or under 5 if that zero is sharp. The strongest peak of energy loss can lie far higher. Over 8 eV ε₁ often grazes zero, so the plasmon can be many eV wide, and another zero could have counted. Its energy hasn't been tested against measurement."], "values": {"unscreened_plasma_energy_of_free_electrons_eV": 2.44, "least_unscreened_plasma_energy_over_polarisations_eV": 1.71, "polarisation_of_plasmon_and_onset": "across c", "lowest_plasmon_eV": 19.68, "interband_onset_eV": null, "reflectance_percent": {"450 nm": 46, "550 nm": 51, "633 nm": 52, "650 nm": 52}, "permittivity_at_633_nm": {"ε1": 1.8, "ε2": 20}, "interband_ε2": {"0.5 eV": 55, "0.75 eV": 31, "1 eV": 22, "1.25 eV": 19, "1.5 eV": 21, "2 eV": 20, "3 eV": 10, "5 eV": 7.4}, "colour_CIELAB": {"L*": 77, "a*": 0, "b*": 5, "C*": 5}, "sunlight_absorbed_by_an_opaque_piece_percent": 48, "daylight_through_a_10_nm_film_percent": 26, "width_of_hyperbolic_range_eV": 0.0, "absorption_of_a_small_sphere_in_water_um2_per_um3": {"400 to 700 nm": 18, "700 to 1350 nm": 5.9}, "mean_interband_ε2_from_800_to_2500_nm": 26}, "structure": {"cell": {"a": 6.458, "c": 10.688}, "sites": [["Sr", "2a", 0, 0, 0], ["Ni", "6h", 0.2029, 0.4058, 0.25], ["Ni", "12k", 0.4642, 0.9284, 0.6077], ["P", "4f", "1/3", "2/3", 0.0611], ["P", "6h", 0.8263, 0.6526, 0.25]], "relaxed_in": "r²SCAN", "starting_structure": "a calculated one from the Materials Project"}, "ground_state": {"method": "r²SCAN", "program": "dft", "energy_above_hull_meV_per_atom": 0, "magnetic_order": "none"}, "notes_on_the_results": {"notes": ["The free electrons' plasma energy is 2.44 eV (2.7 across c and 1.7 along c). The plasmon is given for light polarised across c, where the crystal conducts best. That polarisation's ε₁ first rises through zero at 1.04 eV, but with an ε₂ of 20 that is too damped to count as a plasmon. The lowest zero that is sharp, or has little loss, is the plasmon at 19.68 eV.", "For light polarised across c, the ε₂ of the transitions between bands is already over 1 at 0.3 eV, the lowest energy that is looked at, so no onset is given. A clear window, in which it stays under 1 just above the plasmon, is looked for only where the plasmon lies under 5 eV.", "The absorption of a small sphere of it in water has no strong, clear peak between 0.5 and 5 eV, but rises to 62 μm² per μm³ by 5 eV. The sphere's plasmon needs ε₁ near −3.5 and a small ε₂.", "From 5.28 eV to 5.95 eV, ε₁ is negative for one polarisation and positive for another, and that is the widest of several such stretches. But to count as hyperbolic it has to be larger in size than ε₂ in both, and no such range is 0.05 eV wide. Within that stretch it comes nearest at 5.48 eV, where ε is 0.23 + 6.6i across c and −1.4 + 5.3i along c."]}, "run_times": {"this_property": ["r²SCAN single point with independent-particle optics (30 atoms, 196 k-points, 222 empty bands): 50 min on 16 vCPUs (AMD EPYC)."]}}